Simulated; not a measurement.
{"formula": "Mg5Sb4", "space_group": "Cmce", "property": "Mössbauer parameters", "of": {"nucleus": "121Sb"}, "method": {"name": "r²SCAN", "program": "dft", "known_error": "In our tests its isomer shifts missed 16 measured ones by 0.5 mm/s on average, and its quadrupole couplings missed 83 measured ones of various elements, three of them Sb's, by 10% in the median."}, "notes": ["The parameters are for atoms at rest. Velocities are for the γ ray of 37.13 keV. The coupling is eQVzz, for the ground level's tabulated quadrupole moment Q of −543 mb (Stone, IAEA, INDC(NDS)-0833, 2021). A site's number counts its element's sites in the structure's order.", "The isomer shift is against InSb, from the density at the nucleus by a straight line that is fitted to the measured shifts of 16 sites. In our tests that line put InSb itself at +0.47 mm/s, and not at zero. How well it ranks similar crystals hasn't been tested.", "Spin–orbit coupling is left out, which can move the gradients at and beside Sb. In our tests it moved some heavy elements' by next to nothing, and Bi's in Bi₂Se₃ by over half."], "caution": "The crystal's structure or ground state is in some doubt; see the notes after the results.", "values": {"sites": {"Sb1": {"isomer_shift_mm_per_s": 0.72, "quadrupole_coupling_mm_per_s": -1.55, "Vzz_1e21_V_per_m2": 3.54, "asymmetry": 0.2, "Vzz_axis": "along a (towards a neighbouring Mg)"}, "Sb2": {"isomer_shift_mm_per_s": -0.33, "quadrupole_coupling_mm_per_s": -16.66, "Vzz_1e21_V_per_m2": 38.0, "asymmetry": 0.04, "Vzz_axis": "towards a neighbouring Sb"}}, "mean_isomer_shift_mm_per_s": 0.19}, "structure": {"cell": {"a": 15.671, "b": 7.242, "c": 7.881}, "sites": [["Mg", "4a", 0, 0, 0], ["Mg", "16g", 0.1486, 0.155, 0.3317], ["Sb", "8d", 0.201, 0, 0], ["Sb", "8f", 0, 0.1308, 0.6414]], "relaxed_in": "r²SCAN", "starting_structure": "a guess, made by putting other elements into another crystal's structure, and relaxing or resizing it with learned potentials"}, "ground_state": {"method": "r²SCAN", "program": "dft", "energy_above_hull_meV_per_atom": 158, "magnetic_order": "none"}, "notes_on_the_results": {"notes": ["By Löwdin's projections, Sb1's valence shell holds 1.83 s and 4.80 p electrons, of which the p orbital along the axis of Vzz holds 1.60 electrons, and the two across it 1.60 each on average; Sb2's valence shell holds 1.84 s and 4.40 p electrons, of which the p orbital along the axis of Vzz holds 1.11 electrons, and the two across it 1.65 each on average. These counts move charge from anions to cations, so they compare only between sites with like neighbours, and to about 0.03 electron. In our tests such counts followed large changes of a gradient, but not always those of about 10%. In a few test crystals an s electron was worth about −19 mm/s of shift, and a p electron +1.", "The remaining notes are on the crystal's structure and ground state.", "Another structure of this formula, one built by analogy with a form of Ba₅Sb₄, in space group Pnma, lies 99 meV per atom below the crystal."]}, "run_times": {"this_property": ["r²SCAN single point with electric field gradients, 2 runs (18 atoms): 14 s (240 k-points) and 24 s (384 k-points) on 16 vCPUs (AMD EPYC).", "r²SCAN single point (18 atoms, 240 k-points): 21 s on 16 vCPUs (AMD EPYC).", "Together these used 16 vCPU-minutes."]}}